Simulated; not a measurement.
{"material": "amorphous Ti₃₉Al₃₀W₂₅Ta₆", "nominal_atomic_percent": {"Al": 30.0, "Ta": 6.0, "Ti": 39.0, "W": 25.0}, "how_its_cells_were_made": "The learned potential PET-MAD-S 1.6 cooled 6 melts of about 100 atoms (starting temperature 2500 to 2800 K) at 27 to 250 K/ps, with its pressure corrected to DFT's, to 45% of their starting temperature, and then to 300 K in a few ps. VASP, in r²SCAN at one k-point, without spin, then relaxed each glass's atoms and volume at 0 K. So fast a quench leaves more disorder than a real glass has, and the composition may really crystallise or unmix.", "cell": "Number 6 of 6. One cell's values scatter about the glass's.", "atoms_in_the_cell": {"Al": 30, "Ta": 6, "Ti": 39, "W": 25}, "structure": {"method": "A learned potential's quench, relaxed in r²SCAN by VASP.", "cubic_cell_side_angstrom": 11.822, "positions_angstrom": {"Al": [[6.53, 8.17, 8.87], [6.72, 0.64, 9.67], [9.54, 5.49, 0.92], [9.54, 0.02, 1.09], [4.3, 1.11, 8.74], [10.94, 7.92, 9.79], [1.32, 7.76, 5.69], [0.39, 10.99, 4.03], [11.72, 2.02, 4.76], [6.06, 8.56, 11.45], [7.86, 10.12, 10.03], [4.52, 11.51, 2.47], [2.61, 0.18, 10.68], [6.8, 0.45, 5.52], [11.27, 2.65, 9.92], [2.53, 6.49, 3.17], [11.02, 7.92, 0.65], [1.79, 8.0, 1.14], [9.44, 2.92, 5.76], [0.02, 5.77, 4.53], [1.18, 4.38, 9.18], [8.84, 11.47, 7.64], [8.08, 2.19, 8.03], [5.11, 6.05, 8.12], [4.21, 2.69, 4.28], [7.61, 8.36, 3.64], [11.66, 11.14, 8.89], [2.32, 2.42, 5.88], [5.64, 2.47, 6.84], [8.78, 1.75, 2.85]], "Ta": [[5.42, 9.8, 4.82], [6.92, 6.54, 1.42], [11.52, 6.4, 7.69], [10.1, 2.78, 0.62], [9.39, 0.72, 10.16], [1.22, 9.54, 10.72]], "Ti": [[7.28, 4.65, 7.21], [8.27, 4.3, 10.68], [9.93, 9.96, 3.33], [4.03, 0.37, 6.02], [6.7, 11.23, 0.39], [5.52, 9.11, 2.1], [9.8, 6.87, 3.08], [0.14, 0.69, 11.56], [7.04, 3.1, 4.57], [0.34, 3.89, 6.6], [3.58, 10.02, 0.39], [3.99, 8.17, 6.58], [5.16, 5.09, 5.66], [8.6, 7.43, 10.93], [7.44, 11.12, 3.1], [9.15, 8.81, 8.03], [3.15, 2.81, 10.57], [2.61, 5.19, 5.54], [0.37, 10.45, 1.44], [3.83, 7.97, 9.73], [1.56, 3.63, 3.26], [11.08, 9.94, 6.16], [0.25, 5.7, 1.79], [9.45, 5.47, 5.83], [0.95, 0.22, 6.53], [9.64, 0.32, 5.05], [5.99, 10.48, 7.54], [9.97, 4.09, 8.18], [0.84, 3.5, 0.22], [2.81, 10.68, 8.27], [2.34, 0.81, 3.66], [4.24, 6.88, 0.86], [2.92, 9.24, 3.37], [4.88, 4.77, 2.84], [1.31, 6.64, 10.61], [8.51, 9.2, 1.16], [5.88, 1.93, 2.28], [7.0, 7.44, 6.27], [5.85, 3.36, 9.55]], "W": [[2.74, 4.82, 0.97], [8.14, 9.97, 5.67], [10.25, 3.98, 3.25], [7.69, 4.02, 2.05], [10.78, 5.32, 10.49], [11.69, 1.28, 2.33], [6.19, 6.08, 10.57], [5.46, 4.03, 0.32], [8.72, 6.41, 8.5], [4.91, 10.52, 10.03], [9.93, 7.84, 5.57], [1.15, 8.69, 8.13], [3.17, 2.16, 1.47], [10.36, 10.11, 11.1], [5.1, 7.21, 3.94], [3.68, 5.29, 10.23], [3.46, 3.68, 7.9], [7.37, 5.71, 4.17], [0.26, 8.31, 3.34], [2.43, 6.36, 7.88], [7.55, 1.98, 0.12], [10.73, 1.49, 7.53], [2.39, 10.17, 5.7], [4.94, 1.16, 11.55], [1.68, 1.69, 8.53]]}}, "density": {"method": "The volume that VASP's r²SCAN gave after the learned potential's quench.", "known_error": "Against 31 measured amorphous metals it was 3% high on average, and its root-mean-square error in a change was 9%.", "g_per_cm3": 8.4}, "resistivity": {"method": "Calculated by the Kubo–Greenwood formula, in r²SCAN without spin, by our plane-wave PAW DFT code, at 500 eV on a shifted 3×3×3 mesh. The formula's delta function is broadened to a half-width of 0.1 eV at 1/e of its height. The conductivity is averaged over the axes. The structure is VASP's relaxed one, with no thermal motion, so the temperature enters only by the Fermi function. Spin–orbit coupling, localisation beyond the cell, and a real sample's impurities, voids and surfaces are left out.", "known_error": "It narrowly missed our bar on 93 measured amorphous metals with under 40% of Mn, Fe and Co. It was about 10% low on average, and the root-mean-square error of the logarithm was 26% (32% among films), against 53% for one constant. By a split made afterwards, the 71 that are based on transition metals give 21% against 28%, with 83% of clearly different pairs in the right order, where our bar is 85%. All ten that measure over 300 µΩ cm came out at 0.4 to 0.7 of that. Only one of the 93 held nitrogen, and none was a boride or phosphide of an early transition metal.", "cautions": ["Some of these results are doubtful; see the notes after them."], "at_300_k_microohm_cm": 204.0, "at_other_broadenings_microohm_cm": {"0.05 eV": 223.0, "0.2 eV": 192.0, "0.4 eV": 184.0}, "notes_on_the_results": {"cautions": ["In this cell, Bragg reflections are stronger than in most of our glasses, and such partial order can lower the resistivity.", "In this cell, the program found no broadening at which the conductivity is level at 300 K.", "The ten checked alloys that were calculated at over 200 µΩ cm came out at 0.5 to 1.4 of their measured values, and mostly too low."]}}, "density_of_states": {"method": "Our sums over the same levels, in r²SCAN without spin, by our plane-wave PAW DFT code, each broadened by exp(−x²/s²) with s = 0.15 eV, and counting both spins.", "known_error": "It wasn't checked against measurements. A measured Sommerfeld coefficient is larger than the bare one, by the electrons' coupling to vibrations and spins.", "at_the_fermi_level_per_ev_and_atom": 0.76}, "run_times": ["r²SCAN ground state and Kubo–Greenwood sums in our DFT code (100 atoms): 196 s on 16 vCPUs (AMD EPYC)."]}